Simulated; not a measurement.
{"formula": "BaGa2Sb2", "space_group": "Pnma", "property": "band gap under pressure", "method": {"name": "r²SCAN+rVV10, from cells of slightly less and more volume with the shape and atoms relaxed, at 0 K", "program": "dft", "known_error": "In our tests of r²SCAN on nine mostly stiff crystals without moments, the gap's dE/d ln V was on average 1.0 eV from the measured one and its dE/dP 7 meV per GPa, though a soft crystal's error per GPa can be many times that."}, "notes": ["The slopes leave out spin–orbit coupling, which can change them."], "caution": "Some of these results are doubtful; see the notes after them.", "structure": {"cell": {"a": 25.543, "b": 4.437, "c": 10.262}, "sites": [["Ba", "4c", 0.0382, 0.25, 0.2198], ["Ba", "4c", 0.2926, 0.25, 0.9492], ["Ga", "4c", 0.0349, 0.25, 0.6036], ["Ga", "4c", 0.0791, 0.25, 0.8214], ["Ga", "4c", 0.2848, 0.25, 0.2972], ["Ga", "4c", 0.3181, 0.25, 0.5314], ["Sb", "4c", 0.171, 0.25, 0.6995], ["Sb", "4c", 0.1857, 0.25, 0.1854], ["Sb", "4c", 0.4212, 0.25, 0.4725], ["Sb", "4c", 0.4302, 0.25, 0.9797]], "relaxed_in": "r²SCAN+rVV10", "starting_structure": "a measured one from the Crystallography Open Database"}, "values": {"gap_slope_with_pressure_meV_per_GPa": -10.0, "gap_slope_with_log_volume_eV": 0.42, "least_direct_gap_slope_with_log_volume_eV": 0.06, "hydrostatic_bulk_modulus_GPa": 42.2}, "ground_state": {"method": "r²SCAN+rVV10", "program": "dft", "energy_above_hull_meV_per_atom": 0, "band_gap_eV": 0.24, "band_gap_with_spin_orbit_eV": 0.22, "magnetic_order": "none"}, "notes_on_the_results": {"notes": ["With 1% less and more volume (steps of 0.01 in ln V), and the shape and atoms relaxed, the pressure changes by +0.43 and −0.41 GPa, which is a bulk modulus of 42.2 GPa. Each 1% of volume changes a by 0.46%, b by 0.21% and c by 0.33%.", "The r²SCAN+rVV10 gap changes by −5 meV when squeezed and by +4 meV when stretched, so dE/d ln V is 0.42 eV and dE/dP is −10.0 meV per GPa.", "The least direct gap changes by −1 meV when squeezed and by +1 meV when stretched, so its dE/d ln V is 0.06 eV and its dE/dP is −1.5 meV per GPa.", "A slope of under 1 eV in the volume is within the method's error, so even its sign is unsure.", "The remaining notes are on the crystal's structure and ground state.", "Learned potentials relaxed some other structures of this formula and put them higher, and DFT didn't calculate them, so one may still be lower.", "The ground state's band edges weren't searched for again with spin–orbit coupling, so its gap with that may be too wide.", "In r²SCAN+rVV10, a gap as narrow as this crystal's is often half the real one, or less."]}, "run_times": {"this_property": ["r²SCAN+rVV10 relaxation in a fixed cell, 6 runs (40 atoms, 36 k-points): from 34 s (1 step) to 2.4 min (5 steps) on 16 vCPUs (Intel Xeon), summing to 9.3 min.", "r²SCAN+rVV10 single point with band energies, 3 runs (40 atoms, 20 k-points, bands at 46 k-points): 32 s to 1.7 min each on 16 vCPUs, summing to 2.9 min.", "Together these used 3.3 vCPU-hours."]}}